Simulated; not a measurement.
{"material": "amorphous SiO₂/largely crystalline HfO₂ with an oxide layer of 50% B and 50% Y", "family": "dipole layers between amorphous silica and largely crystalline hafnia", "design": {"dopant": "B", "codopant": "Y", "share": 50}, "added_cations_1e14_per_cm2": {"B": 3.63, "Y": 3.63}, "method": "Learned potentials made this structure. NEP89 quenched the two films, and PET-MAD relaxed them, and then, with every mass set to 25 u, melted the middle of the stack at 5000 K, held it at 3200 K for 4.5 ps, cooled it to 1400 K in 9 ps and then to 100 K, and relaxed it. r²SCAN at 500 eV (PAW, Γ point, dipole correction) then relaxed it for up to 12 steps, towards 0.12 eV/Å. Atoms tagged 0 stayed where the potentials put them, and those tagged 2 moved as one body. The undoped stacks' and crystalline oxides' values were calculated beforehand in the DFT code, with the same PAW files. A threshold shift is the vacuum step of a blank, which is the same stack with a layer of HfO₂, less this stack's.", "check_against_measurements": "This method missed its check: for six elements, differences between mean shifts were 0.32 V off, where 0.25 was allowed and predicting no change gives 0.44. That supports a large change's direction, and not its size. The other quantities are unchecked. No measured shift was compared for B. Measured with Y alone, in other stacks: −0.14 V for 0.1 nm of its oxide, and −0.22 V for 0.7 nm (Zheng et al., IEEE Transactions on Electron Devices, 2022).", "limits": "There is no silicon channel, gate metal or fixed charge, and the layer was put at the interface by hand. The potentials have no explicit long-range electrostatics. PET-MAD's energies favour large dipoles more than r²SCAN's do, so it probably exaggerates differences between layers. The slab's free faces can set its gap. The melt's height is fixed by an assumed volume for each oxide, which the added thickness mostly repeats.", "note": "This is one small glass. Its step scatters from glass to glass by 0.6 to 1.2 V, depending on the layer, so only the mean of many is a prediction. A state's shares are as the DFT code divides it among the atoms, and another division would give other shares.", "zero_of_the_shifts": "The blank only adds HfO₂ to HfO₂, which should shift nothing, yet its vacuum step lies 0.26 ± 0.05 V from that of the stack with no layer, for an unknown cause. So the zero of these shifts is unsure by about that much, and those from the blank were mostly more negative than the measured ones. This layer's mean shift is negative from the blank and positive from the stack with no layer, so the calculation doesn't show which way it moves a threshold.", "threshold_shift_of_all_cells_V": {"mean": -0.194, "standard_error": 0.08, "cells": 128, "mean_from_the_stack_with_no_layer": 0.071}, "r2SCAN": {"vacuum_step_hafnia_less_silica_eV": -1.14, "slab_gap_eV": 4.331, "highest_filled_state_shares": {"Si": 0.01, "O": 0.94, "Hf": 0.02, "Y": 0.02, "B": 0.0}, "lowest_empty_state_shares": {"Si": 0.0, "O": 0.42, "Hf": 0.56, "Y": 0.01, "B": 0.01}, "threshold_shift_V": -0.265, "largest_force_left_eV_per_angstrom": 1.24, "dopants": {"B": {"effective_coordination_number": 2.81, "oxygen_bond_angstrom": 1.377, "share_of_its_oxygens_on_Si": 0.1, "share_of_its_oxygens_on_Hf": 0.6}, "Y": {"effective_coordination_number": 4.37, "oxygen_bond_angstrom": 2.233, "share_of_its_oxygens_on_Si": 0.36, "share_of_its_oxygens_on_Hf": 0.57}}, "Si_O_Si_bridges": 45, "oxygens_on_one_Si": 7, "O_O_bonds": 0}, "structure_from_the_learned_potentials": {"cell_angstrom": [10.5, 10.5, 29.0], "elements": "Si O Si O O Si Si O Si O O O O Si O Si O O O O Si O Si O O Si Si Si O O O O Si O O Si O O O Si O O O Si O Si O O O O O O O Si Si O O O O O O O Si Si Si O Si O O Si O O O Hf O O O Hf Hf O Hf O O O O O O O O O O Hf O O O Hf O O O Hf O O O O O Hf O O O Hf O Hf O Hf Hf O Hf O O O O O Hf Hf O Hf Hf O O O Hf O Hf Hf O O Hf O O O Hf O Hf Hf O Y O O O O Y Y O Y O O B B O B B O O O", "tags": "00001100011011111111101000011110101011010100110101001100111000000000110012211121221212212221111111212211222122122122121112221111221221122122211111111111111111111111", "positions_angstrom": [[4.75, 7.036, 8.73], [2.42, 5.132, 5.985], [0.911, 1.338, 6.25], [9.968, 1.146, 5.48], [8.24, 0.951, 12.112], [7.216, 5.511, 9.423], [4.015, 5.354, 6.362], [6.361, 6.863, 8.94], [9.177, 10.267, 5.914], [10.301, 8.018, 10.016], [5.489, 0.928, 11.987], [8.077, 5.046, 8.083], [0.491, 5.214, 14.919], [4.144, 0.712, 11.121], [5.988, 4.628, 10.096], [0.21, 8.11, 11.61], [1.56, 3.807, 10.712], [7.616, 5.954, 13.098], [4.494, 0.816, 9.523], [2.145, 8.848, 9.36], [2.047, 4.758, 9.468], [4.184, 5.686, 7.971], [2.973, 8.498, 10.692], [8.884, 2.545, 8.195], [4.571, 6.675, 5.574], [6.017, 2.934, 6.337], [1.333, 4.062, 6.578], [6.898, 1.695, 11.567], [9.922, 6.924, 12.344], [5.135, 6.096, 12.174], [3.696, 9.685, 11.487], [9.097, 10.41, 7.554], [0.204, 3.959, 13.953], [2.568, 8.235, 5.593], [2.867, 1.63, 11.538], [8.727, 3.839, 7.222], [7.87, 9.099, 11.138], [6.935, 1.454, 9.916], [7.56, 3.459, 6.133], [8.915, 5.651, 12.171], [10.188, 4.301, 6.585], [6.838, 3.14, 12.225], [1.618, 2.688, 5.744], [0.97, 7.788, 8.946], [1.369, 6.208, 9.145], [8.972, 10.278, 11.244], [4.386, 8.223, 7.67], [10.267, 9.605, 12.049], [6.209, 0.022, 7.589], [9.636, 0.565, 9.943], [0.701, 8.116, 7.411], [10.209, 9.089, 5.393], [1.603, 3.343, 13.277], [2.475, 3.163, 11.926], [6.171, 10.5, 5.959], [0.667, 1.459, 7.849], [8.321, 5.712, 10.621], [6.01, 8.176, 14.398], [4.212, 7.578, 10.171], [5.818, 1.536, 5.498], [7.659, 10.104, 5.383], [1.819, 3.884, 8.1], [4.148, 8.184, 6.048], [5.887, 1.155, 8.699], [1.2, 8.951, 6.107], [4.926, 4.071, 5.945], [9.696, 1.158, 8.439], [5.078, 9.391, 5.458], [9.727, 4.354, 12.68], [4.721, 4.941, 11.119], [1.77, 10.483, 6.119], [5.759, 2.565, 7.908], [3.954, 2.865, 18.991], [4.342, 2.432, 23.192], [0.342, 9.436, 21.604], [6.571, 4.236, 19.89], [3.235, 1.24, 16.404], [6.232, 9.366, 19.352], [7.008, 7.682, 22.09], [2.281, 9.673, 18.179], [4.344, 5.931, 23.191], [3.199, 0.683, 23.614], [9.429, 7.929, 19.555], [5.641, 7.68, 23.562], [3.252, 7.783, 16.434], [0.344, 5.934, 21.604], [5.592, 9.434, 21.606], [8.721, 7.328, 15.347], [0.389, 4.182, 23.559], [8.118, 2.432, 21.801], [8.12, 5.932, 21.799], [2.983, 1.031, 18.592], [6.847, 7.559, 20.088], [1.157, 8.028, 14.772], [4.873, 0.397, 18.79], [5.635, 6.066, 19.465], [9.371, 4.206, 19.292], [1.537, 2.453, 18.073], [8.448, 4.182, 23.612], [0.025, 5.941, 19.463], [5.589, 2.433, 21.605], [3.2, 7.683, 23.613], [0.146, 0.948, 16.124], [1.504, 7.624, 19.915], [0.339, 2.431, 21.601], [9.594, 2.431, 23.189], [3.198, 4.183, 23.617], [6.508, 5.89, 17.696], [5.64, 4.181, 23.561], [9.596, 9.431, 23.192], [6.999, 0.664, 20.004], [9.593, 5.931, 23.189], [0.392, 0.683, 23.561], [2.571, 4.236, 18.168], [1.757, 4.182, 22.088], [2.87, 9.433, 21.802], [2.857, 7.589, 18.301], [5.592, 5.932, 21.604], [4.664, 8.091, 19.002], [9.55, 2.846, 17.169], [1.406, 4.296, 19.91], [8.45, 0.684, 23.616], [4.344, 9.432, 23.191], [7.007, 0.682, 22.091], [7.571, 4.759, 15.662], [0.354, 9.47, 19.293], [0.027, 6.918, 15.92], [9.748, 0.598, 19.143], [2.867, 2.433, 21.803], [2.871, 5.931, 21.802], [5.866, 2.279, 19.403], [5.64, 0.684, 23.563], [1.756, 0.682, 22.087], [6.885, 6.75, 15.815], [3.752, 5.727, 18.825], [8.119, 9.433, 21.808], [1.759, 7.682, 22.088], [1.635, 0.73, 20.028], [8.45, 7.679, 23.616], [0.391, 7.684, 23.56], [7.006, 4.182, 22.088], [1.29, 5.895, 17.788], [7.959, 4.215, 17.588], [10.467, 2.422, 19.318], [7.642, 8.509, 17.951], [1.464, 9.785, 15.959], [4.007, 3.817, 12.122], [3.55, 10.068, 14.67], [1.866, 7.86, 11.734], [9.996, 2.792, 14.806], [6.185, 4.326, 13.879], [3.85, 7.57, 14.484], [6.743, 2.713, 17.72], [6.658, 7.826, 12.375], [5.172, 5.878, 15.033], [3.326, 3.73, 16.303], [3.609, 2.544, 15.849], [3.829, 0.75, 15.117], [9.045, 6.41, 17.9], [10.074, 2.158, 16.047], [8.632, 7.676, 18.424], [0.306, 8.487, 17.379], [3.476, 5.162, 10.119], [4.32, 2.035, 14.736]]}, "structure_after_r2SCAN": {"cell_angstrom": [10.5, 10.5, 29.0], "elements": "Si O Si O O Si Si O Si O O O O Si O Si O O O O Si O Si O O Si Si Si O O O O Si O O Si O O O Si O O O Si O Si O O O O O O O Si Si O O O O O O O Si Si Si O Si O O Si O O O Hf O O O Hf Hf O Hf O O O O O O O O O O Hf O O O Hf O O O Hf O O O O O Hf O O O Hf O Hf O Hf Hf O Hf O O O O O Hf Hf O Hf Hf O O O Hf O Hf Hf O O Hf O O O Hf O Hf Hf O Y O O O O Y Y O Y O O B B O B B O O O", "tags": "00001100011011111111101000011110101011010100110101001100111000000000110012211121221212212221111111212211222122122122121112221111221221122122211111111111111111111111", "positions_angstrom": [[4.75, 7.036, 8.73], [2.42, 5.132, 5.985], [0.911, 1.338, 6.25], [9.968, 1.146, 5.48], [8.25, 0.909, 12.077], [7.149, 5.471, 9.358], [4.015, 5.354, 6.362], [6.361, 6.863, 8.94], [9.177, 10.267, 5.914], [10.48, 8.111, 10.153], [5.505, 0.888, 11.902], [8.077, 5.046, 8.083], [0.476, 5.094, 14.5], [4.157, 0.666, 11.054], [5.898, 4.615, 10.027], [0.33, 8.095, 11.869], [1.512, 3.746, 10.622], [7.534, 5.876, 12.94], [4.486, 0.813, 9.469], [2.266, 8.743, 9.265], [1.967, 4.777, 9.442], [4.184, 5.686, 7.971], [3.027, 8.452, 10.637], [8.884, 2.545, 8.195], [4.571, 6.675, 5.574], [6.017, 2.934, 6.337], [1.333, 4.062, 6.578], [6.924, 1.65, 11.513], [9.907, 6.796, 12.214], [4.998, 6.052, 12.098], [3.718, 9.655, 11.416], [9.097, 10.41, 7.554], [0.106, 3.803, 13.627], [2.568, 8.235, 5.593], [2.836, 1.518, 11.442], [8.727, 3.839, 7.222], [7.958, 9.129, 10.932], [6.971, 1.417, 9.871], [7.56, 3.459, 6.133], [8.859, 5.586, 12.053], [10.188, 4.301, 6.585], [6.825, 3.107, 12.125], [1.618, 2.688, 5.744], [0.97, 7.788, 8.946], [1.227, 6.168, 9.076], [9.057, 10.274, 11.208], [4.386, 8.223, 7.67], [10.3, 9.64, 12.09], [6.209, 0.022, 7.589], [9.716, 0.611, 9.949], [0.701, 8.116, 7.411], [10.209, 9.089, 5.393], [1.53, 3.124, 13.112], [2.423, 3.044, 11.775], [6.171, 10.5, 5.959], [0.667, 1.459, 7.849], [8.21, 5.79, 10.543], [6.082, 8.131, 13.886], [4.354, 7.612, 10.189], [5.818, 1.536, 5.498], [7.659, 10.104, 5.383], [1.819, 3.884, 8.1], [4.148, 8.184, 6.048], [5.887, 1.155, 8.699], [1.2, 8.951, 6.107], [4.926, 4.071, 5.945], [9.696, 1.158, 8.439], [5.078, 9.391, 5.458], [9.663, 4.225, 12.351], [4.62, 4.908, 11.039], [1.77, 10.483, 6.119], [5.759, 2.565, 7.908], [3.808, 2.904, 18.28], [4.242, 2.467, 22.438], [0.242, 9.47, 20.849], [6.506, 4.249, 19.134], [2.966, 1.327, 15.655], [6.088, 9.41, 18.557], [6.908, 7.717, 21.335], [2.232, 9.718, 17.365], [4.244, 5.966, 22.436], [3.099, 0.718, 22.859], [9.31, 8.02, 18.801], [5.541, 7.715, 22.807], [2.609, 7.544, 15.498], [0.244, 5.969, 20.849], [5.492, 9.469, 20.851], [8.814, 7.427, 14.725], [0.289, 4.217, 22.804], [8.018, 2.467, 21.046], [8.02, 5.967, 21.044], [2.834, 1.085, 17.819], [6.679, 7.649, 19.335], [0.722, 8.242, 13.728], [4.728, 0.452, 18.012], [5.464, 6.146, 18.732], [9.298, 4.257, 18.711], [1.4, 2.528, 17.335], [8.348, 4.217, 22.857], [-0.067, 5.976, 18.759], [5.489, 2.468, 20.85], [3.1, 7.718, 22.858], [-0.043, 0.802, 15.693], [1.418, 7.677, 19.159], [0.239, 2.466, 20.846], [9.494, 2.466, 22.434], [3.098, 4.218, 22.862], [6.472, 5.896, 17.117], [5.54, 4.216, 22.807], [9.496, 9.466, 22.437], [6.853, 0.688, 19.235], [9.493, 5.966, 22.434], [0.292, 0.718, 22.806], [2.455, 4.28, 17.443], [1.657, 4.217, 21.333], [2.77, 9.468, 21.047], [2.66, 7.633, 17.465], [5.492, 5.966, 20.85], [4.58, 8.127, 17.989], [9.336, 2.682, 16.758], [1.337, 4.337, 19.192], [8.35, 0.719, 22.862], [4.244, 9.467, 22.436], [6.907, 0.717, 21.336], [7.719, 4.792, 15.246], [0.258, 9.514, 18.542], [0.105, 6.969, 15.167], [9.614, 0.591, 18.564], [2.767, 2.468, 21.048], [2.771, 5.966, 21.047], [5.707, 2.302, 18.645], [5.54, 0.719, 22.808], [1.656, 0.716, 21.332], [7.046, 6.843, 15.28], [3.606, 5.806, 18.07], [8.019, 9.468, 21.053], [1.659, 7.717, 21.333], [1.531, 0.751, 19.268], [8.35, 7.714, 22.861], [0.291, 7.718, 22.805], [6.906, 4.217, 21.333], [1.163, 5.903, 17.102], [7.809, 4.244, 17.165], [10.354, 2.422, 18.628], [7.532, 8.438, 17.119], [1.364, 9.83, 15.114], [3.935, 3.718, 11.953], [3.662, 10.018, 14.227], [2.023, 7.744, 11.697], [9.801, 2.686, 14.44], [6.144, 4.145, 13.856], [4.026, 7.381, 13.849], [6.505, 2.776, 16.935], [6.737, 7.702, 11.875], [5.224, 5.88, 14.781], [3.329, 3.782, 15.596], [3.565, 2.572, 15.201], [3.858, 0.737, 14.602], [8.948, 6.419, 17.228], [9.874, 2.009, 15.645], [8.539, 7.69, 17.693], [0.331, 8.449, 16.639], [3.362, 5.267, 10.103], [4.497, 1.988, 14.3]]}, "run_times": ["melt and quench of 2 cells with the learned potential PET-MAD, 64 runs (164 atoms): 2,114 to 5,485 s each on 4 vCPUs (AMD EPYC, Intel Xeon).", "r²SCAN relaxation, 128 runs (164 atoms): 118 to 1,173 s each on 16 vCPUs (AMD EPYC, Intel Xeon).", "HSE06 single point, 4 runs (164 atoms): 602 to 1,145 s each on 16 vCPUs (Intel Xeon)."]}